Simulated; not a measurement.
{"material": "amorphous Si₅₂N₃₄H₁₄ at 2.393 g/cm³", "nominal_atomic_percent": {"H": 14.0, "N": 34.0, "Si": 52.0}, "how_its_cells_were_made": "Learned potentials (NEPs) cooled 6 melts of about 110 atoms (starting temperature 3300 to 4000 K) at 7.2 to 32 K/ps, at the stated density. Of several coolings of each, the amorphous one of lowest energy was annealed by the learned potential PET-MAD. The amorphous ones were 5 from NEP89 and 1 from the NEP fitted to PBEsol. VASP, in r²SCAN+rVV10 without spin, then relaxed each glass's atoms at 0 K. Springs hindered gas molecules from forming while it was hot. The density is an input. So fast a quench leaves far more dangling bonds than a real film has, and the composition may really crystallise or unmix.", "cell": "Number 5 of 6. One cell's values scatter about the glass's.", "atoms_in_the_cell": {"H": 15, "N": 37, "Si": 56}, "structure": {"method": "A learned potential's quench, last relaxed in r²SCAN+rVV10 by our DFT code.", "cubic_cell_side_angstrom": 11.348, "positions_angstrom": {"H": [[5.15, 3.9, 4.66], [2.8, 8.83, 11.33], [8.9, 10.43, 3.99], [1.39, 9.53, 5.6], [3.6, 1.03, 2.58], [7.9, 5.79, 1.39], [6.77, 3.62, 11.3], [1.61, 3.64, 9.72], [1.11, 8.51, 3.19], [1.78, 3.91, 4.0], [9.4, 5.02, 3.61], [1.61, 5.93, 6.58], [3.13, 8.84, 4.8], [3.74, 3.19, 2.54], [6.61, 2.75, 5.38]], "N": [[5.81, 10.96, 2.96], [6.45, 10.14, 8.07], [7.93, 2.12, 7.53], [5.57, 8.15, 2.69], [1.03, 3.29, 7.09], [6.03, 6.36, 5.02], [8.0, 7.95, 3.9], [5.12, 9.92, 0.5], [4.75, 7.06, 0.27], [3.8, 7.36, 6.94], [4.59, 0.16, 9.56], [5.3, 1.51, 0.52], [6.43, 7.43, 7.54], [3.84, 10.28, 7.01], [2.92, 1.65, 5.62], [7.24, 11.12, 10.65], [6.54, 4.63, 7.37], [7.47, 6.71, 1.46], [2.47, 5.4, 1.99], [8.58, 6.32, 6.12], [3.69, 4.35, 7.05], [0.47, 6.05, 3.76], [2.32, 6.02, 10.64], [5.13, 1.41, 7.1], [7.12, 0.23, 5.49], [4.73, 5.81, 9.14], [10.13, 7.74, 2.18], [5.17, 5.37, 2.52], [5.16, 3.0, 9.3], [5.69, 9.12, 5.37], [7.79, 9.47, 1.52], [8.32, 9.14, 6.23], [3.33, 5.82, 4.64], [2.75, 1.96, 8.33], [4.51, 8.67, 9.33], [10.59, 8.22, 5.02], [4.28, 4.26, 0.15]], "Si": [[6.07, 9.64, 1.91], [2.02, 5.36, 3.64], [5.43, 3.06, 11.04], [7.81, 10.52, 9.14], [6.72, 1.68, 6.38], [10.87, 7.25, 0.63], [10.86, 6.14, 8.66], [0.98, 5.08, 10.0], [9.59, 5.16, 6.98], [10.82, 4.56, 3.73], [8.61, 10.7, 5.42], [9.28, 8.67, 9.4], [0.57, 1.03, 1.62], [3.95, 8.83, 6.02], [3.9, 4.45, 1.8], [5.64, 1.41, 2.39], [5.55, 0.04, 11.01], [1.31, 5.73, 0.76], [2.71, 2.89, 6.84], [4.4, 1.61, 8.67], [4.01, 5.78, 10.7], [8.38, 10.92, 0.67], [11.28, 7.67, 3.51], [0.02, 8.37, 8.33], [8.41, 7.99, 2.22], [10.45, 0.03, 6.61], [10.07, 1.58, 2.96], [0.06, 9.27, 6.2], [4.87, 7.31, 8.34], [2.4, 11.35, 2.66], [11.32, 9.12, 10.55], [5.03, 4.38, 8.21], [4.97, 5.28, 4.23], [9.03, 0.94, 8.24], [5.75, 10.9, 4.65], [8.04, 1.54, 1.89], [11.24, 3.37, 1.65], [4.13, 0.46, 6.05], [6.8, 8.98, 6.9], [9.03, 4.26, 9.99], [11.05, 3.67, 5.96], [10.69, 11.23, 11.26], [4.77, 10.17, 8.51], [9.28, 6.52, 10.4], [4.24, 8.64, 11.07], [1.74, 1.25, 4.41], [1.11, 2.47, 8.66], [6.9, 6.09, 6.51], [3.07, 5.88, 6.35], [9.31, 2.88, 0.41], [8.01, 3.82, 7.98], [8.95, 7.82, 5.32], [6.32, 7.86, 4.21], [10.43, 1.8, 9.88], [10.88, 1.62, 5.05], [5.75, 6.75, 1.66]]}}, "density": {"method": "It's an input.", "g_per_cm3": 2.39}, "pressure": {"method": "The static pressure at that density, in r²SCAN+rVV10 by our DFT code.", "known_error": "It was within 1.5 GPa of VASP's in 19 films. It depends on the quench, and isn't a prediction of a deposited film's stress.", "gpa": 0.0}, "thermal_conductivity": {"method": "Calculated by the harmonic theory of Allen and Feldman, in r²SCAN+rVV10 without spin, by our plane-wave PAW DFT code. That relaxed the cell's atoms again at its volume, to 0.003 eV/Å, and found its force constants by perturbation theory, at 500 eV and the k-point (¼, ¼, ¼). They were interpolated to 4×4×4 wavevectors, with the long-ranged forces of the Born charges. A mode's diffusivity sums its couplings to the others by the heat flux, and we gave that sum's delta function a Gaussian's standard deviation of 1.5 meV, which is four spacings of the lower half of the modes. The modes have Bose–Einstein statistics, and the structure is frozen at every temperature. Anharmonicity, the long free paths of sound waves, any electrons' heat and a film's interfaces are left out.", "known_error": "It failed its check, and can read far too low. For 17 films of silicon nitride, silicon and carbon at room temperature, it gave a median 0.7 of the measured value, and 0.4 to 1.0 for eight in ten. It told them apart no better than one constant does. Hydrogenated silicon came out at a third of the measured value, and a bulk diamond-like carbon at under a tenth. Three carbon films read 0.8 to 1.5 at room temperature, and 0.4 to 0.9 at 100 K.", "at_300_k_w_per_m_k": 0.789, "along_x_y_and_z_at_300_k_w_per_m_k": [0.571, 0.862, 0.934], "by_temperature_w_per_m_k": {"100 K": 0.35, "150 K": 0.52, "200 K": 0.642, "250 K": 0.727, "300 K": 0.789, "400 K": 0.869, "500 K": 0.916, "600 K": 0.945}}, "dielectric_response": {"method": "Perturbation theory in r²SCAN+rVV10 by our DFT code, on a shifted 2×2×2 mesh, with the ions' part from the harmonic modes at Γ. One soft mode can dominate that part in a cell.", "known_error": "These weren't checked against measurements, and defect levels in a quenched cell's gap can inflate them. In 16 cells the electronic constant was a median 7% above that of a method in VASP, and the static one 11%.", "electronic_dielectric_constant": 7.89, "static_dielectric_constant": 11.5, "mean_born_charges_e": {"H": -0.44, "N": -2.72, "Si": 1.92}}, "run_times": ["r²SCAN+rVV10 relaxation, perturbation theory with a field and Allen–Feldman sums in our DFT code (108 atoms): 791 s on 16 vCPUs (AMD EPYC)."]}